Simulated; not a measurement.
{"formula": "C10H9NO6Zn", "space_group": "P-1", "property": "effective masses", "method": {"name": "r²SCAN+rVV10 without spin–orbit coupling or phonons, as the bare bands' conductivity masses, averaged over each edge's carriers at 300 K", "program": "The DFT code and BoltzTraP2 26.3.1"}, "notes": ["A carrier's mass is the harmonic mean over directions.", "The distance to the next band is the least at one k-point, among the states within 0.1 eV of the edge.", "A density-of-states mass gives the effective density of states at 300 K, and can lie under the conductivity mass where a band isn't parabolic.", "Values are capped at 50 mₑ. A heavier mass is only rough, and the interpolation's noise can make it far too light.", "Coordinates of k are in the reciprocal axes of the conventional cell.", "The remaining notes are on the crystal's structure and ground state.", "The gap in r²SCAN+rVV10 is typically 20 to 30% too narrow, by our tests."], "caution": "Some of these results are doubtful; see the notes after them.", "structure": {"cell": {"a": 7.648, "b": 8.916, "c": 8.891, "alpha": 115.15, "beta": 102.21, "gamma": 100.67}, "sites": [["N", "2i", 0.2437, 0.1709, 0.0915], ["H", "2i", 0.0802, 0.9418, 0.6833], ["H", "2i", 0.126, 0.1779, 0.1293], ["H", "2i", 0.127, 0.2119, 0.8806], ["H", "2i", 0.1798, 0.4804, 0.3444], ["H", "2i", 0.2296, 0.0411, 0.018], ["H", "2i", 0.2741, 0.4034, 0.0764], ["H", "2i", 0.3577, 0.4431, 0.7926], ["H", "2i", 0.366, 0.2267, 0.2034], ["H", "2i", 0.3767, 0.2568, 0.9454], ["Zn", "2i", 0.4012, 0.8927, 0.2557], ["C", "2i", 0.0303, 0.8186, 0.5633], ["C", "2i", 0.0861, 0.5589, 0.37], ["C", "2i", 0.0953, 0.4976, 0.7464], ["C", "2i", 0.1506, 0.7191, 0.5231], ["C", "2i", 0.1541, 0.2409, 0.5483], ["C", "2i", 0.1684, 0.6687, 0.9117], ["C", "2i", 0.215, 0.3974, 0.705], ["C", "2i", 0.2563, 0.2668, 0.9911], ["C", "2i", 0.2858, 0.1393, 0.5004], ["C", "2i", 0.3462, 0.782, 0.647], ["O", "2i", 0.1089, 0.7922, 0.9202], ["O", "2i", 0.2268, 0.0062, 0.3485], ["O", "2i", 0.2945, 0.6769, 0.0378], ["O", "2i", 0.409, 0.9451, 0.7626], ["O", "2i", 0.4359, 0.6771, 0.635], ["O", "2i", 0.4479, 0.1916, 0.6091]], "relaxed_in": "r²SCAN+rVV10", "starting_structure": "a measured one from the Crystallography Open Database"}, "values": {"electron_mass_mₑ": 4.9, "electron_masses_by_direction_mₑ": {"at 13° from [111]": 3.2, "at 22° from a": 4.7, "at 17° from c": 11}, "electron_mass_within_layers_mₑ": 3.9, "electron_density_of_states_mass_mₑ": 3.9, "effective_density_of_conduction_states_at_300_K_per_cm3": 1.9e+20, "conduction_bottom_at": "zone-boundary point k = (0, 0, 0.5)", "distance_to_the_next_conduction_band_eV": 0.07, "hole_mass_mₑ": 19, "hole_masses_by_direction_mₑ": {"at 2° from [1−11]": 9.0, "at 14° from [111]": 27, "at 14° from [10−1]": "over 50"}, "hole_mass_within_layers_mₑ": 29, "hole_density_of_states_mass_mₑ": 12, "effective_density_of_valence_states_at_300_K_per_cm3": 1e+21, "valence_top_at": "zone-boundary point k = (0, 0.5, 0)", "distance_to_the_next_valence_band_eV": 0.11}, "ground_state": {"method": "r²SCAN+rVV10", "program": "dft", "energy_above_hull_meV_per_atom": 145, "magnetic_order": "none"}, "notes_on_the_results": {"notes": ["Holes, whose edge lies at the zone-boundary point k = (0, 0.5, 0): 8.99 mₑ at 2° from [1−11], 26.9 at 14° from [111] and 87 at 14° from [10−1], with a harmonic mean of 18.8. Within the layers the mass runs from 22.3 mₑ at 15° from the normal to the bc plane to 42.7 at 15° from [1−1−1], with a harmonic mean of 29.3. Their density-of-states mass, with all bands and valleys, is 11.7 mₑ. At the edge's own wavevector, the next band lies 0.27 eV lower. Among the states within 0.1 eV of the edge, that vertical distance falls to about 0.11 eV."], "on_the_method": {"known_error": "We have no test on bands as narrow as its electrons' and holes', whose masses depend strongly on the functional, and whose real carriers often hop as small polarons."}}, "run_times": {"this_property": ["r²SCAN+rVV10 single point with band energies, 4 runs (54 atoms, 3×3×3 k-mesh): from 17 s (bands at 58 k-points) to 53 s (bands at 320 k-points) on 16 vCPUs (AMD EPYC), summing to 2.9 min.", "BoltzTraP2, band interpolation and Boltzmann transport (54 atoms, 9 bands, 318 irreducible k-points): 5 s on 4 vCPUs (AMD EPYC).", "Together these used 46 vCPU-minutes."]}}